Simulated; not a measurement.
{"formula": "TiRu3Be8", "space_group": "P3m1", "property": "optical response and colour of a metal", "method": {"name": "r²SCAN", "program": "dft", "known_error": "In our tests on 21 metals, its reflectance near 633 nm missed the measured one by 4 percentage points in the median, but by 19 to 28 in copper, TiN and AuAl₂, and in an earlier test by 38 in VN."}, "notes": ["The spectrum is that of independent particles, without local fields or spin–orbit coupling. The free electrons' damping isn't calculated, but taken as 0.1 eV. The transitions between bands are smeared by 0.1 eV, and their lifetimes, which would smooth peaks and dips, are left out.", "A reflectance is a flat surface's at normal incidence, and the colour is that of its mirror reflection in daylight. They and ε are means over polarisations. The film is free-standing and has that mean ε, and the sunlight is AM1.5G. The sphere is far smaller than the wavelength, and a value for a range is a mean over photon energy. The dip is the lowest clear local minimum from 390 to 750 nm, and its place is only rough.", "The lowest plasmon is taken as the first energy at which ε₁ rises through zero with an ε₂ under 2, or under 5 if that zero is sharp. The strongest peak of energy loss can lie far higher. Over 8 eV ε₁ often grazes zero, so the plasmon can be many eV wide, and another zero could have counted. Its energy hasn't been tested against measurement."], "structure": {"cell": {"a": 4.34, "c": 7.11}, "sites": [["Ti", "1a", 0, 0, 0], ["Ru", "1a", 0, 0, 0.363], ["Ru", "1b", "1/3", "2/3", 0.4972], ["Ru", "1b", "1/3", "2/3", 0.8778], ["Be", "1c", "2/3", "1/3", 0.4335], ["Be", "1c", "2/3", "1/3", 0.931], ["Be", "3d", 0.4961, 0.5039, 0.1924], ["Be", "3d", 0.8347, 0.1653, 0.6775]], "relaxed_in": "r²SCAN", "starting_structure": "a calculated one from the Alexandria database"}, "values": {"unscreened_plasma_energy_of_free_electrons_eV": 3.2, "least_unscreened_plasma_energy_over_polarisations_eV": 2.38, "polarisation_of_plasmon_and_onset": "across c", "lowest_plasmon_eV": 21.03, "interband_onset_eV": null, "reflectance_percent": {"450 nm": 58, "550 nm": 59, "633 nm": 59, "650 nm": 58}, "permittivity_at_633_nm": {"ε1": 7.7, "ε2": 33}, "dip_in_reflectance": {"wavelength_nm": 730, "reflectance_percent": 54}, "interband_ε2": {"0.5 eV": 85, "0.75 eV": 39, "1 eV": 40, "1.25 eV": 27, "1.5 eV": 27, "2 eV": 32, "3 eV": 21, "5 eV": 6.9}, "colour_CIELAB": {"L*": 81, "a*": 0, "b*": 1, "C*": 1}, "sunlight_absorbed_by_an_opaque_piece_percent": 41, "daylight_through_a_10_nm_film_percent": 14, "width_of_hyperbolic_range_eV": 0.0, "absorption_of_a_small_sphere_in_water_um2_per_um3": {"400 to 700 nm": 10, "700 to 1350 nm": 4.1}, "mean_interband_ε2_from_800_to_2500_nm": 38}, "ground_state": {"method": "r²SCAN", "program": "dft", "energy_above_hull_meV_per_atom": 43, "magnetic_order": "none"}, "notes_on_the_results": {"notes": ["The free electrons' plasma energy is 3.20 eV (3.5 across c and 2.4 along c). The plasmon is given for light polarised across c, where the crystal conducts best. That polarisation's ε₁ first rises through zero at 0.83 eV, but with an ε₂ of 45 that is too damped to count as a plasmon. The lowest zero that is sharp, or has little loss, is the plasmon at 21.03 eV.", "For light polarised across c, the ε₂ of the transitions between bands is already over 1 at 0.3 eV, the lowest energy that is looked at, so no onset is given. A clear window, in which it stays under 1 just above the plasmon, is looked for only where the plasmon lies under 5 eV.", "At 633 nm, depending on the polarisation, it reflects 60% across c and 57% along c, a contrast of 3 points.", "The absorption of a small sphere of it in water has no strong, clear peak between 0.5 and 5 eV, but rises to 75 μm² per μm³ by 5 eV. The sphere's plasmon needs ε₁ near −3.5 and a small ε₂.", "From 2.12 eV to 2.72 eV, ε₁ is negative for one polarisation and positive for another, and that is the widest of several such stretches. But to count as hyperbolic it has to be larger in size than ε₂ in both, and no such range is 0.05 eV wide. Within that stretch it comes nearest at 2.66 eV, where ε is −1.1 + 22i across c and 1.5 + 28i along c."]}, "run_times": {"this_property": ["r²SCAN single point with independent-particle optics (12 atoms, 600 k-points, 100 bands, k·p interpolation between the k-points): 97 s on 4 vCPUs (Intel Xeon)."]}}